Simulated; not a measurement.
{"formula": "Sr2C2At", "space_group": "C2/c", "property": "optical response and colour of a metal", "method": {"name": "r²SCAN+rVV10", "program": "dft", "known_error": "In our tests on 21 metals, its reflectance near 633 nm missed the measured one by 4 percentage points in the median, but by 19 to 28 in copper, TiN and AuAl₂, and in an earlier test by 38 in VN."}, "notes": ["The spectrum is that of independent particles, without local fields or spin–orbit coupling. The free electrons' damping isn't calculated, but taken as 0.1 eV. The transitions between bands are smeared by 0.1 eV, and their lifetimes, which would smooth peaks and dips, are left out.", "A reflectance is a flat surface's at normal incidence, and the colour is that of its mirror reflection in daylight. They and ε are means over polarisations. The film is free-standing and has that mean ε, and the sunlight is AM1.5G. The sphere is far smaller than the wavelength, and a value for a range is a mean over photon energy. The dip is the lowest clear local minimum from 390 to 750 nm, and its place is only rough.", "The lowest plasmon is taken as the first energy at which ε₁ rises through zero with an ε₂ under 2, or under 5 if that zero is sharp. The strongest peak of energy loss can lie far higher.", "The remaining notes are on the crystal's structure and ground state.", "Nearly all the compounds of At from which the hull is built are copies of like elements' compounds, so a missing competing phase is likelier than usual.", "Spin–orbit coupling, left out unless a result names it, is strong in At. In our r²SCAN tests it raised four astatides' formation energies by 0.2 eV per At atom, lowered KAtF₄'s by as much, and narrowed the astatides' gaps by up to 0.9 eV."], "structure": {"cell": {"a": 15.989, "b": 4.487, "c": 7.523, "beta": 101.33}, "sites": [["Sr", "8f", 0.1568, 0.1846, 0.145], ["C", "8f", 0.2299, 0.3567, 0.53], ["At", "4e", 0, 0.7108, 0.25]], "relaxed_in": "r²SCAN+rVV10", "starting_structure": "a guess, made by putting other elements into another crystal's structure, with its cell estimated from like compounds, by learned potentials and a fit to DFT's volumes"}, "values": {"unscreened_plasma_energy_of_free_electrons_eV": 2.22, "least_unscreened_plasma_energy_over_polarisations_eV": 1.43, "polarisation_of_plasmon_and_onset": "in the direction in which the crystal conducts best", "lowest_plasmon_eV": 1.8, "interband_onset_eV": null, "width_of_clear_window_above_plasmon_eV": 0.07, "reflectance_percent": {"450 nm": 12, "550 nm": 13, "633 nm": 15, "650 nm": 15}, "permittivity_at_633_nm": {"ε1": 3.2, "ε2": 2.7}, "dip_in_reflectance": {"wavelength_nm": 420, "reflectance_percent": 9}, "interband_ε2": {"0.5 eV": 2.3, "0.75 eV": 8.0, "1 eV": 3.8, "1.25 eV": 2.6, "1.5 eV": 2.0, "2 eV": 2.7, "3 eV": 1.4, "5 eV": 2.9}, "colour_CIELAB": {"L*": 44, "a*": 2, "b*": 5, "C*": 6}, "sunlight_absorbed_by_an_opaque_piece_percent": 74, "daylight_through_a_10_nm_film_percent": 76, "width_of_hyperbolic_range_eV": 0.74, "absorption_of_a_small_sphere_in_water_um2_per_um3": {"400 to 700 nm": 12, "700 to 1350 nm": 17}, "mean_interband_ε2_from_800_to_2500_nm": 4.0}, "ground_state": {"method": "r²SCAN+rVV10", "program": "dft", "energy_above_hull_meV_per_atom": 0, "magnetic_order": "none"}, "notes_on_the_results": {"notes": ["The free electrons' plasma energy is 2.22 eV (2.7 along b, 2.4 along c and 1.4 perpendicular to the bc plane). The plasmon is given for light polarised in the direction in which the crystal conducts best. With the transitions between bands, the lowest plasmon lies at 1.80 eV, where that polarisation's ε₁ rises through zero and ε₂, with the free electrons' part, is 0.95.", "Up to 8 eV, the mean ε₂ of the transitions between bands has local peaks of 8.0 at 0.8 eV, 2.6 at 2.1 eV and 5.8 at 7.1 eV. For light polarised in the direction in which the crystal conducts best, the ε₂ of the transitions between bands is already over 1 at 0.3 eV, the lowest energy that is looked at, so no onset is given. But it falls under 1 higher up. Counting only energies below 5 eV, it stays there longest from 2.55 eV, and that stretch ends at 4.40 eV. It stays under 1 from the plasmon up to 1.87 eV, which is a clear window of 0.07 eV, less than the transitions are smeared by.", "At 633 nm, by axis, ε is 0.94 + 1.4i along b, 2.1 + 2.8i perpendicular to the ab plane and 6.4 + 3.9i along a. Depending on the polarisation, the reflectance runs from 8 to 23%, a contrast of 15 points.", "Between 0.5 and 5 eV, a small sphere of it in water absorbs with its most prominent peak at 1.50 eV, where its cross-section for each volume is 29 μm² per μm³ and ε is −2.9 + 1.9i for the polarisation that absorbs most. The sphere's plasmon needs ε₁ near −3.5 and a small ε₂.", "From 0.94 eV to 1.68 eV the crystal is hyperbolic: ε₁ is negative for one polarisation and positive for another, and in both larger in size than ε₂. The loss matters least at 1.44 eV, where ε is −3.6 + 2.3i along b and 5.8 + 2.2i nearly perpendicular to the bc plane. Its lower end is set by the negative ε₁, and just beyond it ε is −11 + 11i along b. Its upper end is set by the negative ε₁, and just beyond it ε is −1.1 + 1.1i along b."]}, "run_times": {"this_property": ["r²SCAN+rVV10 single point with independent-particle optics (10 atoms, 240 k-points, 93 empty bands, k·p interpolation between the k-points): 15 min on 16 vCPUs (Intel Xeon)."]}}